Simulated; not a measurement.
{"film": "amorphous MgSiO₃", "guest": "Y", "method": "Plane-wave PAW DFT in our DFT code, at Γ, in fixed periodic cells with one added atom of the guest. Many starts were proposed by a learned potential, and r²SCAN found every structure here, with a cutoff of 330 eV, coarse grids and a held total spin. Energies are single points at those structures, with a free spin and the program's search for lower electronic states, in r²SCAN, r²SCAN+rVV10 and PBEsol at 570 eV, and in HSE06 and DD-PBE0 at 510 eV. (The cutoffs are smooth, and the program's warnings quote their upper ends, 10% higher.) Another method may prefer another site, spin or path than r²SCAN's. DD-PBE0 is PBE0 with 1/ε∞ of exact exchange, here 0.4. A full shell with a wide gap was tested for a magnetic state only in r²SCAN. There is no spin–orbit coupling, and no thermal or zero-point term. A cell's highest filled and lowest empty Kohn–Sham levels are given where they lie at the guest, shifted for its images, which can put them outside the gap.", "cells": "The film is modelled by 5 periodic cells, with no surface, which were chosen from 8 for a low energy and a wide gap. They were quenched from the melt, with springs to keep hot anions from pairing: 5 by the learned potential NEP89, under 1 GPa, at a median of about 9 K/ps. The learned potential PET-MAD-S 1.6 then annealed each briefly and kept whichever of 210 or more local disturbances lowered it, and r²SCAN+rVV10 relaxed it to zero stress. This record uses 2 of them.", "check_against_measurements": "We found no measured energy of solution or charge level to check these against. Ten ions' bonds in silica, two silicate glasses and As₂Se₃ were a mean of 3.7% from those in X-ray absorption, and mostly too long, which missed our mark of 3%. The measured ions have compensating charges nearby, which these lack, and six are in a glass of another composition.", "known_errors": "Cells scatter by a median 0.14 eV, and in 10 trials another seed's first search moved the stablest energy by a mean of 0.15 eV (each about 6% of a typical one), and at worst by 0.65 eV. In cells four times as large, 9 energies at charge +1 moved by a mean of 0.02 eV (about 1%), 16 at +2 by 0.10 eV (2%), and 10 at higher charges by 0.25 eV (5%), and at worst by 0.53 eV. About a tenth of charged sites have a potential that is centred away from the guest, and can be further off. VASP's r²SCAN, at the same structures, differed from 21 energies of solution by a mean of 0.04 eV (1.5%). A search twice as hard found a site over 0.1 eV lower for 16 of 81 charges, and ended that much higher for 3. Real films have rarer and deeper sites, and other defects, than a few small cells do, and their density may differ.", "film_alone": {"atoms_in_a_cell": {"Mg": 22, "O": 66, "Si": 22}, "density_g_per_cm3": 2.81, "r²SCAN_permittivity_at_Γ_as_a_median_of_three_cells": {"static": 7.14, "optical": 2.53}, "gap_at_Γ_eV": {"r²SCAN": 4.49, "r²SCAN+rVV10": 4.39, "PBEsol": 3.8, "HSE06": 5.57, "DD-PBE0": 7.84}}, "definitions": "An energy of solution is that of moving one atom from its own crystal (hcp Y, relaxed in each semilocal method on a dense mesh), or from the vacuum, to the lowest site found in a cell. Any electrons go to or from the middle of that method's gap. A real contact sets another Fermi level, and each eV higher adds the charge × 1 eV, so a negative energy needn't mean that the metal dissolves. A charge is the whole cell's, and needn't be the guest's oxidation state. Its images are corrected by Kumagai and Oba's scheme. Charges from 0 to +3 were tried. A learned potential relaxed over 100 starts in a cell, in its voids and its bonds, and at each charge r²SCAN relaxed the lowest few and some others. In cell 1 r²SCAN also started from low sites found there for Au, Mn and Co. In cell 2 r²SCAN also started from low sites found there for Mo, Ru and Ir. The guest replaces no atom, so a slow reaction with the film could end lower. A charge has values only if r²SCAN leaves no loose electron, hole or spin in the film in at least half of the cells, though the film's own bonds may take up or give a pair of electrons. A level under 0 or over the gap lies in a band. Two of the film's atoms count as bonded up to 0.33 Å over their covalent radii's sum, unless both are Si, Ge, B or P and they share two or more N, O or C neighbours. A bond is listed as broken or made only if their distance also changes by over 0.5 Å, and a metal's contacts with metals, Si or Ge aren't listed.", "references'_moments_μB": {"the_free_atom": 1.0, "an_atom_of_its_crystal": {"r²SCAN": 0.7, "r²SCAN+rVV10": 0.6, "PBEsol": 0.0}}, "methods_agree_on": {"the_sign_from_its_crystal": true, "the_sign_from_the_free_atom": true}, "doubts": ["Some of these results are doubtful; see the notes after them."], "notes_on_the_results": {"doubts": ["At charge 0 in cell 2, in r²SCAN, r²SCAN+rVV10, PBEsol, HSE06 and DD-PBE0, an electron lies in the film, away from the guest.", "At charge 0 in cell 2, the program questions the state or energy in HSE06 and DD-PBE0 (gap_may_close).", "At charge 0, the cells' sites rank quite differently in PBEsol than in r²SCAN, so the mean there is probably too high, and its levels unsure.", "At charge +1 in cell 2, in r²SCAN, r²SCAN+rVV10, PBEsol, HSE06 and DD-PBE0, an electron lies in the film, away from the guest.", "At charge +1 in cell 2, the program questions the state or energy in HSE06 and DD-PBE0 (gap_may_close).", "At charge +1, the cells' sites rank quite differently in PBEsol and DD-PBE0 than in r²SCAN, so the mean there is probably too high, and its levels unsure."]}, "run_times": ["the guest's starting places, by geometry alone, 2 runs: 14 to 16 s each on 4 vCPUs (AMD EPYC 9755).", "relaxations with a learned potential, and not DFT, 16 runs (111 atoms): 6 to 38 s each on one shared H100.", "relaxations at each charge, in r²SCAN at the searches' cutoff, in our DFT code, 2 runs (111 atoms): 113 to 119 s each on one H100.", "relaxations at each charge, in r²SCAN at the searches' cutoff, in our DFT code, 7 runs (111 atoms): 77 to 521 s each on 4 vCPUs (AMD EPYC 9755).", "single points in r²SCAN, then r²SCAN+rVV10, then PBEsol, with the search for lower states, in our DFT code, 8 runs (110 to 111 atoms): 44 to 235 s each on 8 vCPUs (AMD EPYC, AMD EPYC 9755).", "single points in HSE06, then DD-PBE0, with the search for lower states, in our DFT code, 2 runs (110 atoms): 12 s each on one H200.", "relaxations of the film with the guest taken out, in r²SCAN at the searches' cutoff, in our DFT code, 2 runs (110 atoms): 215 to 468 s each on 4 vCPUs (AMD EPYC 9755).", "single points in r²SCAN, with the search for lower states, in our DFT code, 2 runs (110 atoms): 112 to 122 s each on 8 vCPUs (AMD EPYC 9755).", "single points in HSE06, then DD-PBE0, with the search for lower states, in our DFT code, 6 runs (111 atoms): 16 to 46 s each on one H100.", "the free atom in r²SCAN, in our DFT code (1 atoms): 145 s on 8 vCPUs (AMD EPYC).", "the free atom in r²SCAN+rVV10, in our DFT code (1 atoms): 207 s on 8 vCPUs (AMD EPYC).", "the free atom in PBEsol, in our DFT code (1 atoms): 84 s on 8 vCPUs (AMD EPYC).", "the free atom in HSE06, in our DFT code (1 atoms): 171 s on 8 vCPUs (AMD EPYC).", "the free atom in DD-PBE0, in our DFT code (1 atoms): 221 s on 8 vCPUs (AMD EPYC 9755).", "the guest's own crystal, relaxed in r²SCAN, in our DFT code (2 atoms): 64 s on 8 vCPUs (AMD EPYC).", "the guest's own crystal, relaxed in r²SCAN+rVV10, in our DFT code (2 atoms): 63 s on 8 vCPUs (AMD EPYC).", "the guest's own crystal, relaxed in PBEsol, in our DFT code (2 atoms): 26 s on 8 vCPUs (AMD EPYC)."]}